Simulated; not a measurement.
{"step": "a step that breaks Ga149–H267 and O268–H270 and forms Ga142–O154 and H267–H270, which the search gave in place of Ga–H + H₂O → Ga–OH + H₂", "site": "a dangling bond on Ga, backed by three N", "place": "0.6 Å into the Al₀.₂₅Ga₀.₇₅N from interface 1, the metal face, (0001), of Al₀.₂₅Ga₀.₇₅N under SiO₂", "stack": "SiO₂ on the polar faces of Al₀.₂₅Ga₀.₇₅N", "model": "The clean cell has 266 atoms and is 11.5 × 11.5 Å in the plane. It repeats 12 Å of Al₀.₂₅Ga₀.₇₅N and 13 Å of amorphous SiO₂, with no vacuum. In the plane the Al₀.₂₅Ga₀.₇₅N has r²SCAN's lattice constant of GaN (a = 3.184 Å). About a quarter of each plane's cations are Al, at random, but its band edges are an ordered alloy's. The film is one small, fully bonded network of about 2.3 g/cm³, which stands in for the glass. Interface 1 has nine Ga–O and three Al–O bonds to the film. Interface 2 has seven N–Si and four N–Ga bonds to the film, with four Ga atoms in the film beside it. Both faces' bonding was chosen by counting electrons, to fill every bond and to offset the crystal's polarisation. The cell has one threefold Al atom and three threefold O atoms. The cell began with the bonds of a model of SiO₂ on the polar faces of GaN. That is one of 48 networks that were annealed by switching bonds under a model of springs, with six H atoms on chosen sorts of site. The learned potential PET-MAD relaxed the lowest, and r²SCAN chose among eight for a low energy, a clean gap, a small field in the channel and a usual density. The cell was aged until 47 anneals and pushes with PET-MAD proposed nothing that r²SCAN put 0.01 eV lower. r²SCAN then relaxed its atoms and its period. A real interface has many local structures, and this is only one.", "method": "Plane-wave PAW DFT in our DFT code, with waves that fade out about a cutoff of 510 eV and end at 561, the one k-point (¼, ¼, ¼) and 0.01 eV of Gaussian smearing. A model of springs sketched routes for this step, with its possible partners and the sides from which they meet. A learned potential followed those, and proposed 3 routes. The meta-GGA r²SCAN took a single point at each one's top, and relaxed the ends of the lowest 2, with all atoms free in a fixed lattice. It ran a climbing-image nudged elastic band of five inner images on 1 of them. The screened hybrid HSE06 then relaxed that route's ends and band again. The values in the double range-separated hybrid HISS are single points on HSE06's structures. The values in r²SCAN+rVV10 and the GGA RPBE are single points on r²SCAN's structures. The periodic images of each stage's fitted dipole are removed by this study's own model of layered dielectrics. Every functional's start, top and end were solved with a search for lower electronic states. This is one step at one site of one model, and another mechanism can be lower. The energies have no vibrations, tunnelling or temperature.", "known_errors": "Against 10 measured activation energies of H₂'s reaction with dangling bonds and of the H's loss, with zero-point terms, HSE06 was 0.35 eV off on average (16% of their size). That missed our marks, but beat predicting no change between like cases. The others' mean misses were: HISS 0.36 eV (17%), r²SCAN 0.39 eV (18%). At the Si and Ge of a channel, its barriers counted from H₂ in the gas were on average 0.33 eV too low (21%), and its energies to free an H atom 0.48 eV too high (18%). Some of the measured barriers count from H₂ dissolved in the oxide, which could move that first error by 0.1 eV (6%) either way. Those are all in Si, SiGe, SiC or SiO₂, and no other material's, passivant's or step's energy was checked. In 162 cases drawn at random, a wider search from another seed found a top over 0.1 eV lower in r²SCAN for 11, by up to 1.05 eV (65% of its barrier). In 124 cases, VASP's r²SCAN barrier on the same structures differed by 0.01 eV on average (0.9%).", "notes": ["The path was begun for the named step, so a more direct one between these ends can be much lower."], "conventions": "The reaction energy is the end's less the start's. Each is this route's own local minimum, with the reactants or the products side by side, and their lowest form can lie well under it. Atoms keep their numbers in the clean stack, but for added ones and the site's own H, which follow those, and z runs across the layers. Each near atom is given in one periodic image, so a bond may cross the cell's edge. An IAO charge is an atom's charge in our DFT code's intrinsic atomic orbitals.", "bonds_in_HSE06": {"broken": ["Ga149–H267", "O268–H270"], "formed": ["Ga142–O154", "H267–H270"]}, "barrier_eV": {"HSE06": 1.15, "HISS": 1.29, "r²SCAN": 1.04, "r²SCAN+rVV10": 1.03, "RPBE": 0.85}, "reverse_barrier_eV": {"HSE06": 0.06, "HISS": 0.07, "r²SCAN": 0.06, "r²SCAN+rVV10": 0.06, "RPBE": 0.1}, "reaction_energy_eV": {"HSE06": 1.09, "HISS": 1.22, "r²SCAN": 0.98, "r²SCAN+rVV10": 0.97, "RPBE": 0.75}, "eV over the neutral passivated site alone and H₂O in the gas": {"start": {"HSE06": -2.11, "HISS": -2.35, "r²SCAN": -2.3, "r²SCAN+rVV10": -2.5, "RPBE": -1.29}, "top": {"HSE06": -0.96, "HISS": -1.06, "r²SCAN": -1.26, "r²SCAN+rVV10": -1.48, "RPBE": -0.44}, "end": {"HSE06": -1.02, "HISS": -1.13, "r²SCAN": -1.32, "r²SCAN+rVV10": -1.54, "RPBE": -0.54}}, "agreement_of_the_functionals": {"spread_of_the_barrier": "0.44 eV, or 38% of HSE06's barrier", "all_give_the_reaction_energy_one_sign": true}, "paths": {"HSE06": {"distance_along_it_angstrom": [0.0, 1.2, 2.39, 2.47, 3.12, 4.17, 5.53], "uncorrected_energy_eV": [0.0, 0.19, 0.5, 0.49, 0.52, 1.15, 1.09], "lengths_angstrom": {"Ga142–O154": [2.81, 2.75, 2.79, 2.79, 2.54, 2.29, 2.19], "Ga149–H267": [1.53, 1.54, 1.56, 1.56, 1.56, 1.79, 2.06], "Ga149–O268": [3.23, 3.33, 3.31, 3.31, 3.23, 3.13, 3.0], "H267–H270": [2.56, 2.34, 1.71, 1.72, 1.61, 0.85, 0.77], "O268–H270": [1.04, 1.03, 0.98, 0.98, 0.99, 1.56, 2.33]}}, "r²SCAN": {"distance_along_it_angstrom": [0.0, 0.95, 1.79, 2.78, 3.54, 3.98, 4.96], "uncorrected_energy_eV": [0.0, 0.09, 0.38, 0.56, 1.04, 1.01, 0.98], "lengths_angstrom": {"Ga142–O154": [2.78, 2.44, 2.38, 2.31, 2.2, 2.17, 2.15], "Ga149–H267": [1.53, 1.53, 1.54, 1.57, 1.8, 1.94, 2.06], "Ga149–O268": [3.23, 3.22, 3.27, 3.14, 3.14, 3.2, 3.01], "H267–H270": [2.58, 2.53, 1.98, 1.49, 0.84, 0.78, 0.77], "O268–H270": [1.05, 1.08, 0.99, 1.0, 1.6, 1.95, 2.36]}}}, "hydrogen's_vibrations_in_r²SCAN": {"moving_atoms_with_all_others_held": ["H267", "H270"], "harmonic_modes_per_cm": {"start": [619, 677, 1010, 1355, 2088, 2197], "top": [106, 524, 983, 1094, 1305, 2918], "end": [282, 368, 494, 766, 877, 4013]}, "note": "The top's unstable mode needs atoms that are held here, so it isn't among these, and the top's zero-point term keeps a mode too many.", "zero_point_energy_to_add_eV": {"barrier": {"H": -0.063, "D": -0.044}, "reverse_barrier": {"H": 0.008, "D": 0.006}, "reaction_energy": {"H": -0.071, "D": -0.05}}}, "rates": {"about": "Estimates as (kT/h) exp(−barrier/kT), with any zero-point term above, and with no entropy or tunnelling. They are for atoms that already lie as at that end, so the supply of a reactant isn't in them. A barrier under 0.15 eV has none, nor has a path with no top between its ends, or an end that is held or that lies over a dip. The isotope ratio is from the harmonic partition functions of the modes above. An error of 0.1 eV is a factor of 18 at 125 °C, and of 6 at 400 °C.", "forward at 125 °C": {"log10_per_second": {"HSE06": -0.8, "HISS": -2.6, "r²SCAN": 0.6, "r²SCAN+rVV10": 0.7, "RPBE": 3.0}, "spread_in_decades": 5.6, "rate_over_that_with_D_for_every_moving_H": 1.3}, "forward at 400 °C": {"log10_per_second": {"HSE06": 5.0, "HISS": 4.0, "r²SCAN": 5.8, "r²SCAN+rVV10": 5.9, "RPBE": 7.3}, "spread_in_decades": 3.3, "rate_over_that_with_D_for_every_moving_H": 1.1}}, "electrons_in_HSE06": {"gap of Al₀.₂₅Ga₀.₇₅N, eV": 3.72, "start": {"iao_charges": {"H267": -0.1, "O268": -0.71, "H269": 0.4, "H270": 0.4, "Ga149": 0.66}, "localised orbitals over the valence edge of Al₀.₂₅Ga₀.₇₅N": [{"eV": -0.11, "spin": "both", "filling": 1.0, "largest_shares": {"H267": 0.24, "N133": 0.08, "N135": 0.07, "N123": 0.05}}]}, "top": {"iao_charges": {"H267": -0.02, "O268": -0.81, "H269": 0.41, "H270": 0.2, "Ga149": 0.86}}, "end": {"iao_charges": {"H267": 0.09, "O268": -0.86, "H269": 0.39, "H270": 0.08, "Ga149": 0.91}}}, "ends_in_HSE06": {"start": [{"atom": "H267", "bonds_angstrom": {"Ga149": 1.534}}, {"atom": "O268", "bonds_angstrom": {"H269": 0.985, "H270": 1.039, "Al141": 1.801}, "bond_angles_degrees": [109.3, 113.7, 129.3]}, {"atom": "H269", "bonds_angstrom": {"O268": 0.985}}, {"atom": "H270", "bonds_angstrom": {"O268": 1.039}}, {"atom": "Ga149", "bonds_angstrom": {"H267": 1.534, "N133": 1.979, "N123": 2.001, "N135": 2.015}, "bond_angles_degrees": [104.5, 105.5, 108.0, 108.5, 114.8, 114.9]}], "end": [{"atom": "H267", "bonds_angstrom": {"H270": 0.769}}, {"atom": "O268", "bonds_angstrom": {"H269": 0.964, "Al141": 1.74}, "bond_angles_degrees": [113.2]}, {"atom": "H269", "bonds_angstrom": {"O268": 0.964}}, {"atom": "H270", "bonds_angstrom": {"H267": 0.769}}, {"atom": "Ga149", "bonds_angstrom": {"N123": 1.9, "N133": 1.921, "N135": 1.934}, "bond_angles_degrees": [114.0, 114.8, 116.3]}]}, "near_atoms_in_HSE06_angstrom": {"start": {"H270": [0.92, -1.48, 0.22], "H267": [-1.0, 0.2, 0.02], "O268": [1.63, -0.74, 0.02], "H269": [2.24, -0.57, 0.77], "Ga149": [-1.1, 0.07, -1.51], "O152": [-0.06, -2.52, 0.06], "O260": [-1.28, -1.13, 1.99], "Al141": [1.94, -0.68, -1.75], "N123": [0.24, -1.16, -2.34], "N135": [-0.65, 1.91, -2.2], "Si201": [-1.37, -2.45, 1.02], "Ga142": [1.16, 2.39, -1.88], "Ga148": [-0.21, -2.96, -1.73], "N126": [2.43, 1.05, -2.31], "O154": [3.15, 1.93, 0.05], "N133": [-2.89, -0.43, -2.18], "O247": [-2.74, -2.43, 0.19], "O223": [2.06, 1.93, 2.64], "Si178": [3.3, 1.59, 1.63], "O241": [-3.81, 1.27, 0.23], "O219": [3.42, -0.03, 1.77], "O243": [-2.26, 3.41, 0.44], "N125": [3.28, -1.91, -2.19], "O259": [3.24, -2.5, 2.05], "Ga108": [0.22, -1.18, -4.25], "Ga120": [-0.67, 1.87, -4.19], "H156": [2.86, -3.87, -0.03], "Si197": [4.38, -1.35, 1.85], "N104": [-1.13, 0.1, -4.81], "Ga118": [-2.9, -0.42, -4.12], "O229": [5.11, -1.5, 0.43]}, "top, those over 0.1 Å from the start": {"H270": [0.0, 0.0, 0.0], "H267": [-0.82, 0.19, 0.05], "O268": [1.52, -0.35, 0.0], "H269": [1.41, -1.13, 0.56], "Ga149": [-1.06, 0.04, -1.72], "N135": [-0.58, 1.89, -2.1], "Ga142": [1.28, 2.36, -1.67], "O154": [2.91, 2.07, -0.08], "O223": [1.96, 1.89, 2.59], "Si178": [3.18, 1.7, 1.52], "O219": [3.7, 0.2, 1.69], "O259": [3.12, -2.32, 2.04]}, "end, those over 0.1 Å from the start": {"H270": [-0.82, 0.38, 0.21], "H267": [-1.58, 0.47, 0.16], "O268": [1.43, -0.16, -0.07], "H269": [1.05, -0.88, 0.45], "Ga149": [-1.04, 0.04, -1.78], "N135": [-0.55, 1.89, -2.09], "Ga142": [1.32, 2.33, -1.6], "O154": [2.9, 2.12, -0.1], "O223": [1.96, 1.89, 2.58], "Si178": [3.16, 1.68, 1.5], "O219": [3.66, 0.18, 1.64], "O259": [3.14, -2.35, 2.05]}}, "run_times": ["r²SCAN relaxation in our DFT code (266 atoms): 43 s on 16 vCPUs (AMD EPYC).", "r²SCAN single point with a search for lower states in our DFT code, 4 runs (266 to 269 atoms): 136 to 206 s each on 16 vCPUs (AMD EPYC, Intel Xeon).", "sketches of the reaction's routes from a model of springs: 5 s on 2 vCPUs (AMD EPYC).", "searches for saddles and their ends with a learned potential, and not DFT (269 atoms): 117 s on one shared H100.", "r²SCAN single point in our DFT code, 3 runs (269 atoms): 50 to 68 s each on 16 vCPUs (AMD EPYC).", "r²SCAN relaxation of a reaction's end in our DFT code, 4 runs (269 atoms): 103 to 293 s each on 16 vCPUs (AMD EPYC, Intel Xeon).", "r²SCAN elastic band in our DFT code (269 atoms): 1,193 s on 16 vCPUs (Intel Xeon).", "HSE06 relaxation in our DFT code (266 atoms): 25 s on one H100.", "HSE06 single point with a search for lower states in our DFT code (266 atoms): 35 s on one H200.", "HSE06 relaxation of a reaction's end in our DFT code, 2 runs (269 atoms): 371 to 538 s each on 16 vCPUs (Intel Xeon, Intel Xeon 6975P-C).", "HSE06 elastic band in our DFT code (269 atoms): 3,825 s on 32 vCPUs (AMD EPYC).", "HSE06 single point with a search for lower states in our DFT code, 3 runs (269 atoms): 749 to 932 s each on 32 vCPUs (AMD EPYC, Intel Xeon).", "HISS single point with a search for lower states in our DFT code, 3 runs (269 atoms): 852 to 1,248 s each on 32 vCPUs (AMD EPYC, Intel Xeon).", "HISS single point with a search for lower states in our DFT code (266 atoms): 73 s on one H100.", "RPBE single point with a search for lower states in our DFT code, 4 runs (266 to 269 atoms): 131 to 214 s each on 16 vCPUs (AMD EPYC, Intel Xeon, Intel Xeon 6975P-C).", "r²SCAN+rVV10 single point with a search for lower states in our DFT code, 4 runs (266 to 269 atoms): 160 to 476 s each on 16 vCPUs (AMD EPYC, AMD EPYC 9755, Intel Xeon).", "r²SCAN displacements of hydrogen in our DFT code, 3 runs (269 atoms): 281 to 1,190 s each on 16 vCPUs (AMD EPYC, Intel Xeon, Intel Xeon Platinum 8259CL)."]}